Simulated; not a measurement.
{"formula": "LiMgVO4", "space_group": "Cmcm", "property": "relaxed structure and ground state", "method": {"name": "r²SCAN", "program": "dft", "in_general": "The crystal is relaxed with density functional theory in a plane-wave PAW code, using r²SCAN, a meta-GGA functional, with spin. DFT starts from a learned potential's guess (PET-MAD or PET-OMat) where that lies near the starting structure, and from the starting structure too where the guess goes far. A few collinear magnetic orders are tried wherever a moment survives, and the relaxation keeps the starting symmetry unless such an order lowers it. All this is at 0 K, for perfectly ordered crystals, without zero-point energy, spin–orbit coupling, a Hubbard U or long-range dispersion forces."}, "values": {"volume_Å3_per_atom": 10.7, "density_g_per_cm3": 3.24, "formation_energy_eV_per_atom": -2.735, "cohesive_energy_eV_per_atom": 5.5, "band_gap_eV": 3.8, "least_direct_gap_eV": 3.96, "magnetic_order": "none"}, "structure": {"cell": {"a": 5.624, "b": 8.571, "c": 6.216}, "sites": [["Li", "4c", 0, 0.3376, 0.25], ["Mg", "4a", 0, 0, 0], ["V", "4c", 0, 0.6455, 0.25], ["O", "8f", 0, 0.241, 0.5298], ["O", "8g", 0.2448, 0.5199, 0.25]], "relaxed_in": "r²SCAN", "starting_structure": "a measured one from the Crystallography Open Database", "before_relaxation": {"space_group": "Cmcm", "cell": {"a": 5.628, "b": 8.612, "c": 6.238}, "sites": [["Li", "4c", 0, 0.3359, 0.25], ["Mg", "4a", 0, 0, 0], ["V", "4c", 0, 0.649, 0.25], ["O", "8f", 0, 0.2416, 0.5314], ["O", "8g", 0.2474, 0.5191, 0.25]]}}, "measured": ["Measured at 293 K: a = 5.628 Å, b = 8.612 Å and c = 6.238 Å (European Journal of Solid State and Inorganic Chemistry 25, 609, 1988; COD 4030193). The relaxed volume is 0.9% smaller. In the measured cell, the relaxed fractional coordinates put every atom within 0.03 Å of its measured place."], "notes_on_the_results": {"notes": ["Relaxed LiMgVO₄: space group Cmcm, 14 atoms in the primitive cell, 10.70 Å³ per atom, 3.24 g/cm³", "Neighbours: Li has 4 O (2 at 1.93 and 2 at 2.08 Å) [LiO₄, with angles of 83, 109 and 129°]. Mg has 6 O (2 at 2.07 and 4 at 2.12 Å) [MgO₆ octahedron, angles 85 to 95°]. V has 4 O (2 at 1.68 and 2 at 1.75 Å) [VO₄ tetrahedron, angles 104 to 111°]. O1 has 1 V at 1.68 Å, 1 Li at 1.93 Å and 1 Mg at 2.07 Å. O2 has 1 V at 1.75 Å, 1 Li at 2.08 Å and 2 Mg at 2.12 Å. The shortest Li–V distance is 2.64 Å, Mg–Mg 3.11 Å, Li–Mg 3.28 Å, Mg–V 3.41 Å and V–V 3.99 Å.", "Formation energy: −2.735 eV per atom, from bcc Li (space group Im-3m), hcp Mg (space group P6_3/mmc), bcc V (space group Im-3m) and O₂ molecules.", "Magnetism: no moments survive from a start with parallel spins.", "Band gap (r²SCAN): 3.80 eV, indirect, from the zone-boundary point k = (0, 1, 0) to Γ. The least direct gap is 3.96 eV, at the zone-boundary point k = (0, 1, 0). Here k is in the reciprocal axes of the conventional cell."]}, "run_times": {"this_calculation": ["r²SCAN single point, 2 runs (14 atoms): 8 s (60 k-points, spin-polarised) and 11 s (288 k-points) on 4 vCPUs (AMD EPYC).", "r²SCAN relaxation (14 atoms, 60 k-points, 6 steps): 10 s on 4 vCPUs (AMD EPYC).", "r²SCAN single point with band energies, 2 runs (14 atoms, 60 k-points): 6 s (bands at 8 k-points) and 11 s (bands at 91 k-points) on 4 vCPUs (AMD EPYC).", "Together these used 3.1 vCPU-minutes."]}}